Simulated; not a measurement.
{"formula": "Zr2TeS3", "space_group": "C2/m", "property": "phonon spectrum", "method": {"name": "harmonic phonons by finite displacements in r²SCAN+rVV10", "program": "The DFT code for the forces and phonopy 4.13 for the interpolation, with our own scripts for the force constants and sums", "known_error": "In our tests of r²SCAN on insulators without moments, the highest optical frequency at Γ, without any longitudinal shift, was typically 1.3% from the measured one (91 crystals) and the entropy at 298 K 1.2% (62), with nine in ten within about 6 and 4%, but one soft polar mode was 30% too low."}, "notes": ["The force constants are from frozen waves at 6 distinct wavevectors, on a superlattice that is at least 7 Å across. The softest waves were calculated again with more k-points.", "The band gap in r²SCAN+rVV10 is too small for Born charges, so the LO–TO splitting is left out near Γ, and the top of each band of modes may be too low. So may the highest frequency, and any gap between the bands may be too wide or not be real.", "The sums over the modes are given whether or not the crystal survives to each temperature, and leave out anharmonicity and thermal expansion.", "An instability between the calculated wavevectors could be missed, as could a weak one to a uniform strain.", "The Debye temperature is that of a Debye spectrum with the same mean frequency, and can lie far from the usual one, which rests on the sound waves.", "The dispersion's lines are in the reciprocal axes of the conventional cell, and run from Γ up to the wave that doubles the primitive cell. A point with * is interpolated, which is least sure for the lowest branches, and can make a real mode imaginary. On a superlattice under 10 Å across, a low mode with * can be off by half or more, as one was in our test of HfVGe. Without the LO–TO splitting, its longitudinal modes may be too low at ζ = 0, and any interpolated point is less sure.", "Wavevectors q are in the reciprocal axes of the conventional cell.", "The values leave out spin–orbit coupling."], "caution": "Some of these results are doubtful; see the notes after them.", "values": {"has_imaginary_modes": false, "highest_frequency_cm-1": 333, "optical_frequencies_at_gamma_cm-1": [50, 52, 68, 69, 73, 95, 98, 103, 110, 118, 125, 155, 164, 175, 181, 190, 203, 205, 235, 241, 247, 251, 254, 261, 270, 287, 290, 297, 305, 315, 315, 317, 327], "frequencies_at_zone_boundary_cm-1": {"q = (0, 0, 1/2)": [18, 30, 40, 41, 58, 62, 69, 73, 85, 92, 100, 102, 138, 142, 160, 161, 176, 189, 192, 195, 236, 241, 247, 251, 251, 262, 269, 275, 288, 290, 301, 306, 316, 316, 321, 326], "q = (1, 0, 0)": [22, 25, 36, 50, 52, 67, 71, 72, 95, 98, 104, 109, 117, 123, 156, 166, 176, 178, 190, 202, 206, 235, 242, 247, 251, 254, 261, 270, 292, 298, 299, 303, 311, 316, 319, 331], "q = (1, 0, 1/2)": [30, 39, 46, 48, 62, 67, 68, 68, 82, 92, 100, 102, 136, 138, 154, 165, 178, 189, 190, 194, 236, 242, 244, 247, 250, 261, 264, 265, 281, 285, 304, 306, 319, 319, 321, 323], "q = (1/2, 1/2, 0)": [66, 67, 73, 75, 100, 101, 104, 104, 121, 122, 137, 139, 150, 150, 173, 173, 192, 194, 214, 215, 234, 234, 244, 245, 250, 250, 273, 273, 298, 300, 300, 302, 306, 307, 312, 315], "q = (1/2, 1/2, 1/2)": [66, 67, 74, 74, 102, 102, 114, 115, 121, 121, 137, 137, 147, 148, 173, 173, 193, 193, 223, 224, 229, 230, 243, 243, 251, 252, 271, 272, 295, 296, 301, 303, 308, 310, 313, 314]}, "dispersion_cm-1": {"(ζ, 0, 0)": {"ζ = 0": [0, 0, 0, 50, 52, 68, 69, 73, 95, 98, 103, 110, 118, 125, 155, 164, 175, 181, 190, 203, 205, 235, 241, 247, 251, 254, 261, 270, 287, 291, 297, 305, 315, 315, 317, 327], "ζ = 1/2*": [19, 21, 29, 42, 55, 68, 71, 73, 95, 98, 104, 108, 118, 127, 156, 163, 176, 180, 190, 203, 205, 235, 241, 247, 251, 254, 261, 271, 288, 294, 297, 304, 311, 317, 321, 328], "ζ = 1": [22, 25, 36, 50, 52, 67, 71, 72, 95, 98, 104, 109, 117, 123, 156, 166, 176, 178, 190, 202, 206, 235, 242, 247, 251, 254, 261, 270, 292, 298, 299, 303, 311, 316, 319, 331]}, "(0, ζ, 0)": {"ζ = 0": [0, 0, 0, 50, 52, 68, 69, 73, 95, 98, 103, 110, 118, 125, 155, 164, 175, 181, 190, 203, 205, 235, 241, 247, 251, 254, 261, 270, 287, 291, 297, 305, 315, 315, 317, 327], "ζ = 1/2*": [65, 68, 73, 74, 100, 101, 104, 105, 121, 122, 138, 138, 149, 151, 173, 173, 193, 194, 215, 215, 232, 232, 244, 244, 251, 251, 273, 273, 298, 300, 301, 301, 307, 307, 313, 314], "ζ = 1": [22, 25, 36, 50, 52, 67, 71, 72, 95, 98, 104, 109, 117, 123, 156, 166, 176, 178, 190, 202, 206, 235, 242, 247, 251, 254, 261, 270, 292, 298, 299, 303, 311, 316, 319, 331]}, "(0, 0, ζ)": {"ζ = 0": [0, 0, 0, 50, 52, 68, 69, 73, 95, 98, 103, 110, 118, 125, 155, 164, 175, 181, 190, 203, 205, 235, 241, 247, 251, 254, 261, 270, 287, 291, 297, 305, 315, 315, 317, 327], "ζ = 1/4*": [11, 21, 34, 40, 57, 59, 69, 81, 90, 94, 99, 103, 132, 139, 155, 163, 175, 186, 190, 200, 232, 235, 241, 247, 251, 254, 261, 272, 284, 294, 298, 306, 314, 315, 319, 332], "ζ = 1/2": [18, 30, 40, 41, 58, 62, 69, 73, 85, 92, 100, 102, 138, 142, 160, 161, 176, 189, 192, 195, 236, 241, 247, 251, 251, 262, 269, 275, 288, 290, 301, 306, 316, 316, 321, 326]}}, "density_of_states": {"bin_width_cm-1": 20, "percent_of_modes": [0, 2, 4, 9, 5, 7, 9, 5, 4, 6, 4, 6, 11, 6, 9, 12, 1]}, "mean_frequency_cm-1": 192, "mean_frequency_by_element_cm-1": {"Zr": 151, "Te": 111, "S": 246}, "debye_temperature_of_the_mean_frequency_K": 368, "widest_gap_cm-1": 0, "zero_point_energy_meV_per_atom": 35.6, "vibrational_free_energy_meV_per_atom": {"50 K": 35, "100 K": 32, "200 K": 14, "298 K": -14, "600 K": -141, "1000 K": -369}, "vibrational_entropy_J_per_K_mol_atoms": {"50 K": 3.5, "100 K": 10.3, "200 K": 22.7, "298 K": 31.5, "600 K": 48.1, "1000 K": 60.7}, "isochoric_heat_capacity_J_per_K_mol_atoms": {"50 K": 6.3, "100 K": 14.0, "200 K": 20.9, "298 K": 23.0, "600 K": 24.4, "1000 K": 24.8}, "isochoric_specific_heat_at_298_K_J_per_g_K": 0.339, "mean_on_site_force_constant_N_per_m": {"Zr": 157, "Te": 107, "S": 122}, "rms_displacement_along_one_axis_at_298_K_Å": {"Zr": 0.1, "Te": 0.098, "S": 0.096}, "rms_displacement_along_one_axis_at_0_K_Å": {"Zr": 0.041, "Te": 0.038, "S": 0.051}, "rms_displacement_by_axis_at_298_K_Å": {"Zr": {"a": 0.119, "b": 0.082, "c": 0.085}, "Te": {"a": 0.099, "b": 0.093, "c": 0.1}, "S": {"a": 0.104, "b": 0.087, "c": 0.092}}}, "structure": {"cell": {"a": 14.169, "b": 3.753, "c": 12.967, "beta": 117.4}, "sites": [["Zr", "4i", 0.2526, 0, 0.1232], ["Zr", "4i", 0.2458, 0, 0.6203], ["Te", "4i", 0.1009, 0, 0.2159], ["S", "4i", 0.139, 0, 0.7347], ["S", "4i", 0.3622, 0, 0.5125], ["S", "4i", 0.3618, 0, 0.014]], "relaxed_in": "r²SCAN+rVV10", "starting_structure": "a calculated one from the Alexandria database"}, "ground_state": {"method": "r²SCAN+rVV10", "program": "dft", "energy_above_hull_meV_per_atom": 12, "magnetic_order": "none"}, "notes_on_the_results": {"notes": ["With so small a gap the electrons are smeared by 0.15 eV, as a metal's are, which can put some of them across it.", "The zone's boundary is listed only where a wave doubles the cell. The softest mode there has 45% of its kinetic energy on Zr, 31% on Te and 24% on S, and moves the atoms mostly along a.", "The spectrum has no gap wider than 6 cm⁻¹.", "The displacements are rough, since they rest on long waves that slide layers, chains or molecules past one another.", "The remaining notes are on the crystal's structure and ground state.", "In r²SCAN+rVV10, a gap as narrow as this crystal's is often half the real one, or less."]}, "run_times": {"this_property": ["r²SCAN+rVV10 single point, 134 runs: from 17 s (12 atoms, 224 k-points) to 3.4 min (24 atoms, 320 k-points) on 16 vCPUs, summing to 2.4 h.", "phonopy, phonon spectrum and thermal properties from given force constants (12 atoms): 1 s on 4 vCPUs (AMD EPYC).", "phonopy, phonon density of states from given force constants (12 atoms): 1 s on 4 vCPUs (AMD EPYC).", "phonopy, phonon dispersion from given force constants (12 atoms): 2 s on 4 vCPUs (AMD EPYC).", "Together these used 38 vCPU-hours."]}}